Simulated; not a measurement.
{"formula": "CoAuSn4", "space_group": "P4/mmm", "property": "optical response and colour of a metal", "method": {"name": "r²SCAN", "program": "dft", "known_error": "In our tests on 21 metals, its reflectance near 633 nm missed the measured one by 4 percentage points in the median, but by 19 to 28 in copper, TiN and AuAl₂, and in an earlier test by 38 in VN."}, "notes": ["The spectrum is that of independent particles, without local fields or spin–orbit coupling. The free electrons' damping isn't calculated, but taken as 0.1 eV. The transitions between bands are smeared by 0.1 eV, and their lifetimes, which would smooth peaks and dips, are left out.", "A reflectance is a flat surface's at normal incidence, and the colour is that of its mirror reflection in daylight. They and ε are means over polarisations. The film is free-standing and has that mean ε, and the sunlight is AM1.5G. The sphere is far smaller than the wavelength, and a value for a range is a mean over photon energy. The dip is the lowest clear local minimum from 390 to 750 nm, and its place is only rough.", "These are the figures of the magnetic order that is given, and can change much with that order. The plasma energy and colour can be far off if the moments are false.", "The lowest plasmon is taken as the first energy at which ε₁ rises through zero with an ε₂ under 2, or under 5 if that zero is sharp. The strongest peak of energy loss can lie far higher. Over 8 eV ε₁ often grazes zero, so the plasmon can be many eV wide, and another zero could have counted. Its energy hasn't been tested against measurement.", "The remaining notes are on the crystal's structure and ground state.", "r²SCAN puts the magnetic metals Cr, Fe and Co too low in energy beside many of their compounds, so one that has been made can seem unstable, most of all where that element is among its competing phases. r²SCAN puts grey tin, the reference for Sn, about 0.1 eV per atom too far below white tin, the metal (against the real difference in Mehl et al., arXiv:2010.07168). So a metal's formation energy can be about 0.1 eV too high for each Sn atom, as our fit to measured intermetallics also finds, with a wide scatter. That changes its energy above the hull only where elemental Sn is a competing phase."], "caution": "The crystal's structure or ground state is in some doubt; see the notes after the results.", "structure": {"cell": {"a": 4.497, "c": 6.604}, "sites": [["Co", "1a", 0, 0, 0], ["Au", "1d", 0.5, 0.5, 0.5], ["Sn", "4i", 0, 0.5, 0.2306]], "relaxed_in": "r²SCAN", "starting_structure": "a calculated one from the Alexandria database"}, "values": {"unscreened_plasma_energy_of_free_electrons_eV": 5.07, "polarisation_of_plasmon_and_onset": "none, as they are those of the mean ε", "lowest_plasmon_eV": 14.24, "interband_onset_eV": null, "reflectance_percent": {"450 nm": 61, "550 nm": 61, "633 nm": 59, "650 nm": 60}, "permittivity_at_633_nm": {"ε1": -0.42, "ε2": 28}, "dip_in_reflectance": {"wavelength_nm": 620, "reflectance_percent": 59}, "interband_ε2": {"0.5 eV": 48, "0.75 eV": 41, "1 eV": 37, "1.25 eV": 31, "1.5 eV": 34, "2 eV": 27, "3 eV": 22, "5 eV": 5.5}, "plasmonic_quality_−ε1/ε2_at_633_nm": 0.02, "colour_CIELAB": {"L*": 82, "a*": -2, "b*": -1, "C*": 2}, "sunlight_absorbed_by_an_opaque_piece_percent": 36, "daylight_through_a_10_nm_film_percent": 14, "width_of_hyperbolic_range_eV": 0.0, "absorption_of_a_small_sphere_in_water_um2_per_um3": {"400 to 700 nm": 10, "700 to 1350 nm": 4.1}, "mean_interband_ε2_from_800_to_2500_nm": 37}, "ground_state": {"method": "r²SCAN", "program": "dft", "energy_above_hull_meV_per_atom": 69, "magnetic_order": "ferromagnetic", "kind_of_order_is_decided_in_this_method": false}, "notes_on_the_results": {"notes": ["The free electrons' plasma energy is 5.07 eV (5.1 across c and 5.0 along c). The mean ε₁ first rises through zero at 1.28 eV, but with an ε₂ of 32 that is too damped to count as a plasmon. The lowest zero that is sharp, or has little loss, is the plasmon at 14.24 eV.", "The mean ε₂ of the transitions between bands is already over 1 at 0.3 eV, the lowest energy that is looked at, so no onset is given. A clear window, in which it stays under 1 just above the plasmon, is looked for only where the plasmon lies under 5 eV.", "At 633 nm, depending on the polarisation, it reflects 58% across c and 61% along c, a contrast of 4 points by the unrounded values.", "The absorption of a small sphere of it in water has no strong, clear peak between 0.5 and 5 eV, but rises to 84 μm² per μm³ by 5 eV. The sphere's plasmon needs ε₁ near −3.5 and a small ε₂.", "From 0.89 eV to 1.32 eV, ε₁ is negative for one polarisation and positive for another, and that is the widest of several such stretches. But to count as hyperbolic it has to be larger in size than ε₂ in both, and no such range is 0.05 eV wide. Within that stretch it comes nearest at 0.98 eV, where ε is −11 + 41i across c and 9.8 + 36i along c.", "The remaining notes are on the crystal's structure and ground state.", "The magnetic order is undecided, since the lowest states are too close to rank with confidence. DFT often gives a metal weak moments that the real one lacks, so this one's may not be real."]}, "run_times": {"this_property": ["r²SCAN single point with independent-particle optics (6 atoms, 800 k-points, 400-point k-mesh for the optics, 92 bands, k·p interpolation between the k-points, spin-polarised): 2.3 min on 4 vCPUs (AMD EPYC)."]}}